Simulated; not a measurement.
{"formula": "MgFe3Rh4", "space_group": "Pmmm", "property": "Bader charges", "method": {"name": "r²SCAN, with Bader's analysis of the density", "program": "our DFT code", "known_error": "In our tests on over 100 crystals, our DFT code's and VASP's mean charges of an element differed by 0.01 e in the median, and by about 0.3 e at most, in perchlorates, where our DFT code's match a calculation with all the electrons."}, "notes": ["Sites are numbered by element in the order of the structure's list, and are given only where an element's atoms differ by 0.05 e or more.", "A Bader charge is not an oxidation state: in a salt it's usually smaller, and in an alloy it also counts how the atoms share the space.", "Our own script averages the atoms' charges, and gives any maximum of the density on a bond between two like atoms of a non-metal or metalloid to those atoms.", "Electrons between the atoms, as in an electride, count as an atom's unless the density has a maximum there.", "The remaining notes are on the crystal's structure and ground state.", "r²SCAN puts the magnetic metals Cr, Fe and Co too low in energy beside many of their compounds, so one that has been made can seem unstable, most of all where that element is among its competing phases.", "r²SCAN can give a metal moments that are too large, or that the real one lacks, and can choose the wrong order."], "caution": "The crystal's structure or ground state is in some doubt; see the notes after the results.", "structure": {"cell": {"a": 3.006, "b": 4.273, "c": 8.527}, "sites": [["Mg", "1a", 0, 0, 0], ["Fe", "1c", 0, 0, 0.5], ["Fe", "2r", 0, 0.5, 0.2478], ["Rh", "1f", 0.5, 0.5, 0], ["Rh", "1h", 0.5, 0.5, 0.5], ["Rh", "2s", 0.5, 0, 0.2604]], "relaxed_in": "r²SCAN", "starting_structure": "a calculated one from the Alexandria database"}, "values": {"mean_charges_e": {"Mg": 1.59, "Fe": 0.67, "Rh": -0.9}, "charges_of_unlike_sites_e": {"Fe1": 0.72, "Fe2": 0.64, "Rh1": -1.17, "Rh2": -0.65, "Rh3": -0.89}, "mean_basin_volumes_Å3": {"Mg": 4.9, "Fe": 10.5, "Rh": 18.2}}, "ground_state": {"method": "r²SCAN", "program": "our DFT code", "energy_above_hull_meV_per_atom": 10, "magnetic_order": "ferromagnetic"}, "notes_on_the_results": {"notes": ["The remaining notes are on the crystal's structure and ground state.", "The crystal lies 10 meV per atom above another structure of this formula, one built by analogy with a form of MgRh₄Zn₃, in space group R-3m.", "The ground state leaves out spin–orbit coupling, which is strong on Rh, and can change or remove the moments, and with them the order and any gap."]}, "run_times": {"this_property": ["Our DFT code, r²SCAN single point with Bader charges (8 atoms, 800 k-points, spin-polarised): 41 s on 16 vCPUs (AMD EPYC)."]}}